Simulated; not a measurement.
{"step": "TaNCl2* → TaNCl* + Cl*", "face": "ε-TaN(10-11)", "about": "Part of a network of reactions for the thermal atomic layer deposition of TaN on itself. The slab was cut from the crystal at rev-vdW-DF2's lattice (a = 5.210, c = 2.913 Å), and is 9.2 Å thick, with its lowest 58% of atoms held and N outermost. In rev-vdW-DF2 it had the lowest surface energy of 12 endings with the film's own formula, of 4 low-index faces that aren't polar, each in its smallest cell. In rev-vdW-DF2's tests of this slab with Cl, CO and an adatom, a finer k-mesh than the energies' moved an energy of adsorption by up to 0.02 eV (0.7%), a wider cell (where the site was the same) by 0.006 eV (0.3%), and more held layers by 0.03 eV (1.1%), where the percentages are of those energies' mean size. Vibrations are taken on a rigid slab, so by the reduced mass the stretch of a bond to one of its N, other than H's, can be a quarter or more too low. The film is taken to be this form of the crystal, though it may grow in another, or be amorphous.", "method": "Plane-wave PAW DFT in our DFT code. rev-vdW-DF2 made the structures and vibrations, from starts that learned potentials proposed, and r²SCAN+rVV10, optB88-vdW and RPBE are single points on those structures. optB88-vdW is close kin to rev-vdW-DF2, so their agreement shows little, and RPBE has no dispersion, so it binds large fragments too weakly. A star marks what is adsorbed. Each fragment is alone in its cell on a clean face, where a film that grows is crowded and rough. Energies are electronic, with no zero-point energy unless they say so. The slab is Ta48N48, with its lowest 56 atoms held, in a cell of 1.12 nm² by 25 Å, with a dipole correction. Its k-mesh is 2×2 shifted for structures and 3×3 shifted for energies, which are extrapolated from a Gaussian smearing of 0.2 eV. Each energy had a search for lower electronic states. rev-vdW-DF2's also tested for a magnet, and the other methods have spin only where it found one. Wavenumbers are with the slab held still, so by the reduced mass the stretch of a bond to one of its atoms is too low, by up to about half where that atom is much the lighter. Reactants and products are each at their lowest found, and apart, from runs that aren't among those timed here. Atoms count as bonded within 1.22 times the sum of their covalent radii plus 0.1 Å, and hollows of different stacking aren't told apart.", "search": "The learned potential PET-MAD began 18 scans and 40 guesses with the bonds half made, and refined the lowest, which it also tried at 24 other places. Another learned potential climbed from 32 copies of the lowest tops. A second search began from a low pose of TaNCl2* that DFT had relaxed, and DFT also tried pulling that apart. DFT tried 2 of the lowest paths, and a lower one may exist. Moves between sites and conformers are taken to be faster than the step. One calculator jumped between all these structures, which is the likely cause of any warning on its trajectory's energy.", "known_errors": ["Against 15 barriers of small molecules on Ru, Rh, Ir and NiAl, derived from measurements (three are those of functionals that match molecular beams, one of them RPBE), the mean absolute error was 0.41 eV (46% of the mean size) in rev-vdW-DF2, 0.50 (55%) in r²SCAN+rVV10, 0.35 (39%) in optB88-vdW and 0.16 (18%) in RPBE. On average rev-vdW-DF2 put the 7 from the gas 0.56 eV (77%) too low, the 5 splittings on the surface 0.29 eV (31%) too low and the 3 recombinations 0.28 eV (22%) too high. In rev-vdW-DF2, 29 differences between them of over 0.2 eV (0.87 on average) were 58% off, and 86% had the right sign. So rev-vdW-DF2 missed our pass mark (0.2 eV and 25%, with differences under 50% off and 85% right in sign). RPBE met it. Trends between faces are barely tested. No measured case had a halogen, a precursor or a large ligand, or was on Mo or a silicide.", "In all 26 whole reactions that were checked against tabulated enthalpies (of metal halides, carbonyls and RuO₄), all four methods put the way from the gaseous precursor to the film too far uphill, by a mean 1.6 to 1.9 eV a molecule (47% to 57% of the mean size). Their spread doesn't show this error, and how it's shared among the steps is unknown.", "A random 162 steps were searched again on PET-MAD alone, about three times as hard and from another seed. In rev-vdW-DF2 its top was over 0.1 eV lower (about 14% of a typical barrier) in 24, and that much higher in 11. Only 10 of the lower ones were converged saddles that lead to the products, and those were at most 0.5 eV lower.", "As a test of the program alone, VASP made r²SCAN+rVV10 single points on the same structures for 1099 steps of smaller fragments without spin. Its barriers differed from our DFT code's by a mean 0.004 eV (0.6% of their mean size), and by at most 0.03."], "outcome": "On the lowest proposed path DFT found no saddle, and its start relaxed straight to the products. The top is no stationary point: DFT relaxed it with its reacting coordinates held where PET-MAD's path was highest, and with springs on any other bond within the adsorbate that was about to part.", "top_above_the_reactants_eV": {"r²SCAN+rVV10": 0.42, "optB88-vdW": 0.39, "RPBE": 0.43}, "reaction_energy_eV": {"rev-vdW-DF2": -0.12, "r²SCAN+rVV10": -0.09, "optB88-vdW": -0.06, "RPBE": -0.1, "range": "0.06 eV, of values near zero (0.06 eV without RPBE)", "signs": "agree"}, "rates": {"about": "By transition-state theory, at kT/h over the highest in free energy of the top and the two sides, with no tunnelling, diffusion or count of equivalent paths. Where two fragments meet, a constant is per site, and is to be multiplied by both coverages. The adsorbate's atoms vibrate harmonically on a rigid slab, with imaginary modes and those under 50 cm⁻¹ raised to that, which understates the entropy of what is loosely bound.", "°C": [200, 300, 400], "forward": {"rev-vdW-DF2_zero_point_change_to_the_top_eV": -0.01, "rev-vdW-DF2_prefactor_over_the_top_at_300_°C_per_s": "3.9e+12", "log10_rate_constant_per_s": {"rev-vdW-DF2": [9.0, 9.6, 10.1], "r²SCAN+rVV10": [8.2, 9.0, 9.5], "optB88-vdW": [8.5, 9.2, 9.7], "RPBE": [8.1, 8.9, 9.4], "range": [0.9, 0.7, 0.7], "range_without_RPBE": [0.8, 0.6, 0.6]}}, "backward": {"rev-vdW-DF2_zero_point_change_to_the_top_eV": 0.0, "rev-vdW-DF2_prefactor_over_the_top_at_300_°C_per_s": "2.1e+12", "log10_rate_constant_per_s": {"rev-vdW-DF2": [7.4, 8.3, 8.9], "r²SCAN+rVV10": [6.9, 7.9, 8.5], "optB88-vdW": [7.5, 8.3, 8.9], "RPBE": [6.7, 7.7, 8.4], "range": [0.8, 0.6, 0.5], "range_without_RPBE": [0.6, 0.4, 0.4]}}}, "in_rev-vdW-DF2": {"apart": {"TaNCl2*": "Ta to 1 N and 4 Ta; Cl to 1 Ta; N to 2 Ta", "TaNCl*": "Ta to 2 N and 4 Ta; N to 2 Ta", "Cl*": "Cl to 2 Ta"}, "along_the_path": {"top": {"eV_against_the_top_on_the_structures_mesh": 0.0, "parting_Ta1–Cl3_Å": 3.24, "bonded": "Ta to 2 N and 4 Ta; Cl to 1 Ta; N to 2 Ta"}, "after": {"eV_against_the_top_on_the_structures_mesh": -0.36, "parting_Ta1–Cl3_Å": 4.15, "bonded": "Ta to 2 N and 4 Ta; Cl to 2 Ta; N to 2 Ta"}}, "at_the_top": {"bonds_to_the_slab_Å": {"Ta1–N(s)": [1.99, 2.08], "Ta1–Ta(s)": [2.92, 2.99, 3.0, 3.6], "Cl3–Ta(s)": [2.48], "N4–Ta(s)": [2.16, 2.22]}, "own_bonds_Å": {"Ta1–Cl2": 2.32, "Ta1–N4": 1.87}, "bader_charge_e": -0.56, "bader_charges_e": {"Ta1": 2.08, "Cl2": -0.6, "Cl3": -0.67, "N4": -1.38}, "work_function_eV": {"clean": 4.28, "with_it": 4.75}, "d_band_centre_of_the_bonded_atoms_when_clean_eV": 0.92, "largest_move_of_a_slab_atom_Å": 0.19, "wavenumbers_cm-1": "33i 42 76 86 115 158 179 245 337 375 457 712", "structure_Å": "Ta1 0.00 0.00 1.09; Cl2 0.02 0.79 3.26; Cl3 -2.95 1.31 1.32; N4 1.45 -1.14 0.78; Ta(s) -1.65 0.33 -1.30; Ta(s) 0.39 -2.33 -0.77; Ta(s) 0.29 2.99 -0.89; N(s) 0.38 0.95 -0.73; Ta(s) 2.54 0.24 -0.47; N(s) -1.26 -1.24 0.17; Ta(s) -2.88 2.98 -0.51"}}, "notes": ["Another path has a saddle in rev-vdW-DF2, at +0.09 eV from this top."], "run_times": ["a search for a fragment's poses with the learned potential PET-MAD (100 atoms): 369 s on 16 vCPUs (Intel Xeon).", "a search for a step's saddles with the learned potential PET-MAD, 2 runs (100 atoms): 361 to 468 s each on 16 vCPUs (AMD EPYC, Intel Xeon).", "rev-vdW-DF2 search for a saddle and its ends in our DFT code, with the learned potential PET-MAD choosing the steps, 3 runs (100 atoms): 1,136 to 3,139 s each on 16 vCPUs (AMD EPYC, Intel Xeon).", "rev-vdW-DF2 relaxation of a slab in our DFT code (96 atoms): 72 s on 16 vCPUs (AMD EPYC).", "rev-vdW-DF2 single point on a slab in our DFT code, with a search for lower electronic states, 3 runs (96 to 100 atoms): 51 to 1,028 s each on 16 vCPUs (AMD EPYC, Intel Xeon).", "r²SCAN+rVV10 single point on a slab in our DFT code, with a search for lower electronic states, 2 runs (96 to 100 atoms): 514 to 578 s each on 16 vCPUs (Intel Xeon).", "optB88-vdW single point on a slab in our DFT code, with a search for lower electronic states, 2 runs (96 to 100 atoms): 78 to 112 s each on 16 vCPUs (AMD EPYC).", "RPBE single point on a slab in our DFT code, with a search for lower electronic states, 2 runs (96 to 100 atoms): 75 to 153 s each on 16 vCPUs (AMD EPYC, Intel Xeon).", "searches for saddles and their ends with a learned potential, and not DFT (100 atoms): 17 s on one shared H100.", "rev-vdW-DF2 force constants of an adsorbate by finite differences in our DFT code (100 atoms): 610 s on 16 vCPUs (AMD EPYC)."]}